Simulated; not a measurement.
{"material": "amorphous Er₀.₈Ba₀.₂O₀.₈₅N₀.₃₇ on GaN", "family": "amorphous insulators on GaN and silicon carbide", "design": {"channel": "GaN", "host": "Er", "guest": "Ba", "share": 0.2, "nitrogen": 0.3}, "what": "one periodic stack of amorphous Er₀.₈Ba₀.₂O₀.₈₅N₀.₃₇ and GaN(0001), with two interfaces", "formula": "Ba9Er37Ga120H18N139O45", "method": "Quenched from the melt with the learned potential PET-MAD, and partly relaxed in r²SCAN (our DFT code) with the channel's inner planes held. The barriers use this stack's line-up, HSE06 edges for the channel, and dielectric-dependent PBE0 edges for the vibrating glass. The channel is two mirrored halves, whose backs are capped with hydrogen and face each other across a gap.", "check_against_measurements": {"summary": "Barriers for holes were compared with 18 photoemission values from three groups, mostly of simple oxides on GaN. A change of insulator within one group's values was 0.63 eV off, against 1.03 eV for predicting no change, but among the metal oxides alone it was hardly better than predicting no change. Barriers for electrons failed the same check (1.6 eV off, no better than no change), and oxynitrides, the interface's own dipole and the other properties are unchecked.", "properties": {"barrier for holes": {"bar": "missed, with an error in a change of 0.63 eV, where 0.5 was allowed and predicting no change gives 1.03", "least_change_taken_as_resolved": "0.65 eV"}}, "failed": {"barrier for electrons": "an error in a change of 1.63 eV, against a bar of 0.50 and 1.60 for predicting no change"}}, "known_limit": "Against 12 measured cases on GaN and SiC, ten of this method's conduction edges were within about 0.8 eV, as often high as low. MgO's was about 3 eV too low, and that of an oxide of Al and Ti 1.5 eV too high. So a change in the barrier for electrons between insulators was no better than predicting none. Where our DFT code holds a lanthanide's 4f shell in the core, it uses pslibrary's PAW files with an added f projector. That projector was set by agreement with VASP, so a repeat in VASP isn't wholly independent.", "caveats": ["The learned potential treated Er as Y. DFT has Er with its 4f shell in the core, so the edges leave out any 4f levels.", "By our own rule, a cell is partly crystallised if its cations' strongest Bragg peak is over half a perfect crystal's. Glassy ones have 0.15 to 0.4 of it, and some lie between.", "The hybrid's gaps of these glasses can miss those of real films by about 2 eV either way. Silica's is 9.9 eV against a measured 8.9 (Afanas'ev and Stesmans, 2000), and MgO's barriers on GaN are 2.3 eV for holes and 0.1 for electrons, against a measured 1.2 and 2.8 (Supardan and colleagues, 2019)."], "quench_ps": 13.8, "partly_crystallised": false, "strongest_bragg_peak_of_the_cations": 0.313, "barriers_ev": {"electrons": 1.331, "holes": -1.171}, "r2scan_gap_at_one_k_point_ev": 0.352, "largest_force_left_ev_angstrom": 0.075, "structure_from_learned_potential": {"lattice_angstrom": [[9.567, 5.524, 0.0], [-9.567, 5.524, 0.0], [0.0, 0.0, 49.194]], "sites_fractional": [["Ga", 0.996, 0.4954, 0.5611], ["Ga", 0.1359, 0.8202, 0.5728], ["Ga", 0.0, 0.0062, 0.5711], ["Ga", 0.1562, 0.3383, 0.5713], ["Ga", 0.3339, 0.6681, 0.5728], ["Ga", 0.3307, 0.1672, 0.562], ["Ga", 0.4921, 0.4941, 0.571], ["Ga", 0.6783, 0.8268, 0.5727], ["Ga", 0.4927, 0.0057, 0.5723], ["Ga", 0.6749, 0.346, 0.5711], ["Ga", 0.8515, 0.673, 0.572], ["Ga", 0.8113, 0.1495, 0.5728], ["N", 0.1666, 0.6678, 0.5586], ["N", 0.3174, 0.9903, 0.559], ["N", 0.166, 0.1754, 0.558], ["N", 0.3277, 0.5011, 0.5578], ["N", 0.5046, 0.8368, 0.561], ["N", 0.5005, 0.3329, 0.5567], ["N", 0.6684, 0.6569, 0.5591], ["N", 0.8312, 0.997, 0.5573], ["N", 0.6573, 0.1694, 0.5575], ["N", 0.8364, 0.5066, 0.5547], ["N", 0.9958, 0.8451, 0.5544], ["N", 0.9846, 0.3213, 0.5567], ["Ga", 0.1695, 0.6695, 0.5173], ["Ga", 0.3316, 0.9964, 0.5174], ["Ga", 0.1635, 0.1668, 0.517], ["Ga", 0.3329, 0.5003, 0.518], ["Ga", 0.5022, 0.8343, 0.5192], ["Ga", 0.5027, 0.3359, 0.5167], ["Ga", 0.668, 0.666, 0.5186], ["Ga", 0.8329, 0.999, 0.5179], ["Ga", 0.6662, 0.1672, 0.5181], ["Ga", 0.8313, 0.5012, 0.5158], ["Ga", 0.9993, 0.8347, 0.5166], ["Ga", 0.9976, 0.3289, 0.5167], ["N", 0.0, 0.5, 0.5045], ["N", 0.1667, 0.8333, 0.5045], ["N", 0.0, 0.0, 0.5045], ["N", 0.1667, 0.3333, 0.5045], ["N", 0.3333, 0.6667, 0.5045], ["N", 0.3333, 0.1667, 0.5045], ["N", 0.5, 0.5, 0.5045], ["N", 0.6667, 0.8333, 0.5045], ["N", 0.5, 0.0, 0.5045], ["N", 0.6667, 0.3333, 0.5045], ["N", 0.8333, 0.6667, 0.5045], ["N", 0.8333, 0.1667, 0.5045], ["Ga", 0.0, 0.5, 0.4648], ["Ga", 0.1667, 0.8333, 0.4648], ["Ga", 0.0, 0.0, 0.4648], ["Ga", 0.1667, 0.3333, 0.4648], ["Ga", 0.3333, 0.6667, 0.4648], ["Ga", 0.3333, 0.1667, 0.4648], ["Ga", 0.5, 0.5, 0.4648], ["Ga", 0.6667, 0.8333, 0.4648], ["Ga", 0.5, 0.0, 0.4648], ["Ga", 0.6667, 0.3333, 0.4648], ["Ga", 0.8333, 0.6667, 0.4648], ["Ga", 0.8333, 0.1667, 0.4648], ["N", 0.1667, 0.6667, 0.4517], ["N", 0.3333, 1.0, 0.4517], ["N", 0.1667, 0.1667, 0.4517], ["N", 0.3333, 0.5, 0.4517], ["N", 0.5, 0.8333, 0.4517], ["N", 0.5, 0.3333, 0.4517], ["N", 0.6667, 0.6667, 0.4517], ["N", 0.8333, 1.0, 0.4517], ["N", 0.6667, 0.1667, 0.4517], ["N", 0.8333, 0.5, 0.4517], ["N", 0.0, 0.8333, 0.4517], ["N", 1.0, 0.3333, 0.4517], ["Ga", 0.1667, 0.6667, 0.412], ["Ga", 0.3333, 1.0, 0.412], ["Ga", 0.1667, 0.1667, 0.412], ["Ga", 0.3333, 0.5, 0.412], ["Ga", 0.5, 0.8333, 0.412], ["Ga", 0.5, 0.3333, 0.412], ["Ga", 0.6667, 0.6667, 0.412], ["Ga", 0.8333, 1.0, 0.412], ["Ga", 0.6667, 0.1667, 0.412], ["Ga", 0.8333, 0.5, 0.412], ["Ga", 0.0, 0.8333, 0.412], ["Ga", 1.0, 0.3333, 0.412], ["N", 0.0, 0.5, 0.399], ["N", 0.1667, 0.8333, 0.399], ["N", 0.0, 0.0, 0.399], ["N", 0.1667, 0.3333, 0.399], ["N", 0.3333, 0.6667, 0.399], ["N", 0.3333, 0.1667, 0.399], ["N", 0.5, 0.5, 0.399], ["N", 0.6667, 0.8333, 0.399], ["N", 0.5, 0.0, 0.399], ["N", 0.6667, 0.3333, 0.399], ["N", 0.8333, 0.6667, 0.399], ["N", 0.8333, 0.1667, 0.399], ["Ga", 0.0, 0.5, 0.3592], ["Ga", 0.1667, 0.8333, 0.3592], ["Ga", 0.0, 0.0, 0.3592], ["Ga", 0.1667, 0.3333, 0.3592], ["Ga", 0.3333, 0.6667, 0.3592], ["Ga", 0.3333, 0.1667, 0.3592], ["Ga", 0.5, 0.5, 0.3592], ["Ga", 0.6667, 0.8333, 0.3592], ["Ga", 0.5, 0.0, 0.3592], ["Ga", 0.6667, 0.3333, 0.3592], ["Ga", 0.8333, 0.6667, 0.3592], ["Ga", 0.8333, 0.1667, 0.3592], ["N", 0.1667, 0.6667, 0.3462], ["N", 0.3333, 1.0, 0.3462], ["N", 0.1667, 0.1667, 0.3462], ["N", 0.3333, 0.5, 0.3462], ["N", 0.5, 0.8333, 0.3462], ["N", 0.5, 0.3333, 0.3462], ["N", 0.6667, 0.6667, 0.3462], ["N", 0.8333, 1.0, 0.3462], ["N", 0.6667, 0.1667, 0.3462], ["N", 0.8333, 0.5, 0.3462], ["N", 0.0, 0.8333, 0.3462], ["N", 1.0, 0.3333, 0.3462], ["H", 0.3333, 1.0, 0.3254], ["H", 0.1667, 0.1667, 0.3254], ["H", 0.3333, 0.5, 0.3254], ["H", 0.5, 0.8333, 0.3254], ["H", 0.6667, 0.6667, 0.3254], ["H", 0.6667, 0.1667, 0.3254], ["H", 0.8333, 0.5, 0.3254], ["H", 0.0, 0.8333, 0.3254], ["H", 1.0, 0.3333, 0.3254], ["Ga", 0.9987, 0.496, 0.0062], ["Ga", 0.1754, 0.842, 0.0012], ["Ga", 0.9981, 0.9984, 0.9951], ["Ga", 0.1726, 0.3325, 0.0076], ["Ga", 0.3159, 0.6566, 0.9994], ["Ga", 0.3439, 0.1685, 0.9977], ["Ga", 0.5072, 0.506, 0.9987], ["Ga", 0.6618, 0.8288, 0.9947], ["Ga", 0.4953, 0.9934, 0.0069], ["Ga", 0.6667, 0.3295, 0.0061], ["Ga", 0.8415, 0.6627, 0.9975], ["Ga", 0.8336, 0.1679, 0.9969], ["N", 0.1599, 0.6669, 0.0147], ["N", 0.3368, 0.0066, 0.015], ["N", 0.1721, 0.1638, 0.0111], ["N", 0.3386, 0.5021, 0.0134], ["N", 0.4908, 0.823, 0.012], ["N", 0.5029, 0.3375, 0.0128], ["N", 0.6743, 0.6694, 0.0115], ["N", 0.8306, 0.9988, 0.0105], ["N", 0.6642, 0.1612, 0.0139], ["N", 0.8321, 0.4938, 0.015], ["N", 0.0036, 0.836, 0.0116], ["N", 0.0034, 0.3311, 0.014], ["Ga", 0.1673, 0.6682, 0.0541], ["Ga", 0.3326, 0.0009, 0.0543], ["Ga", 0.1663, 0.1625, 0.0527], ["Ga", 0.3363, 0.5022, 0.0537], ["Ga", 0.5003, 0.8303, 0.0529], ["Ga", 0.4986, 0.3342, 0.0532], ["Ga", 0.6686, 0.6682, 0.0515], ["Ga", 0.8329, 0.9987, 0.0508], ["Ga", 0.6679, 0.166, 0.0543], ["Ga", 0.8332, 0.5015, 0.0547], ["Ga", 0.9996, 0.8339, 0.0517], ["Ga", 0.9986, 0.3316, 0.0545], ["N", 0.0, 0.5, 0.0658], ["N", 0.1667, 0.8333, 0.0658], ["N", 0.0, 0.0, 0.0658], ["N", 0.1667, 0.3333, 0.0658], ["N", 0.3333, 0.6667, 0.0658], ["N", 0.3333, 0.1667, 0.0658], ["N", 0.5, 0.5, 0.0658], ["N", 0.6667, 0.8333, 0.0658], ["N", 0.5, 0.0, 0.0658], ["N", 0.6667, 0.3333, 0.0658], ["N", 0.8333, 0.6667, 0.0658], ["N", 0.8333, 0.1667, 0.0658], ["Ga", 0.0, 0.5, 0.1056], ["Ga", 0.1667, 0.8333, 0.1056], ["Ga", 0.0, 0.0, 0.1056], ["Ga", 0.1667, 0.3333, 0.1056], ["Ga", 0.3333, 0.6667, 0.1056], ["Ga", 0.3333, 0.1667, 0.1056], ["Ga", 0.5, 0.5, 0.1056], ["Ga", 0.6667, 0.8333, 0.1056], ["Ga", 0.5, 0.0, 0.1056], ["Ga", 0.6667, 0.3333, 0.1056], ["Ga", 0.8333, 0.6667, 0.1056], ["Ga", 0.8333, 0.1667, 0.1056], ["N", 0.1667, 0.6667, 0.1186], ["N", 0.3333, 1.0, 0.1186], ["N", 0.1667, 0.1667, 0.1186], ["N", 0.3333, 0.5, 0.1186], ["N", 0.5, 0.8333, 0.1186], ["N", 0.5, 0.3333, 0.1186], ["N", 0.6667, 0.6667, 0.1186], ["N", 0.8333, 1.0, 0.1186], ["N", 0.6667, 0.1667, 0.1186], ["N", 0.8333, 0.5, 0.1186], ["N", 0.0, 0.8333, 0.1186], ["N", 1.0, 0.3333, 0.1186], ["Ga", 0.1667, 0.6667, 0.1584], ["Ga", 0.3333, 1.0, 0.1584], ["Ga", 0.1667, 0.1667, 0.1584], ["Ga", 0.3333, 0.5, 0.1584], ["Ga", 0.5, 0.8333, 0.1584], ["Ga", 0.5, 0.3333, 0.1584], ["Ga", 0.6667, 0.6667, 0.1584], ["Ga", 0.8333, 1.0, 0.1584], ["Ga", 0.6667, 0.1667, 0.1584], ["Ga", 0.8333, 0.5, 0.1584], ["Ga", 0.0, 0.8333, 0.1584], ["Ga", 1.0, 0.3333, 0.1584], ["N", 0.0, 0.5, 0.1714], ["N", 0.1667, 0.8333, 0.1714], ["N", 0.0, 0.0, 0.1714], ["N", 0.1667, 0.3333, 0.1714], ["N", 0.3333, 0.6667, 0.1714], ["N", 0.3333, 0.1667, 0.1714], ["N", 0.5, 0.5, 0.1714], ["N", 0.6667, 0.8333, 0.1714], ["N", 0.5, 0.0, 0.1714], ["N", 0.6667, 0.3333, 0.1714], ["N", 0.8333, 0.6667, 0.1714], ["N", 0.8333, 0.1667, 0.1714], ["Ga", 0.0, 0.5, 0.2112], ["Ga", 0.1667, 0.8333, 0.2112], ["Ga", 0.0, 0.0, 0.2112], ["Ga", 0.1667, 0.3333, 0.2112], ["Ga", 0.3333, 0.6667, 0.2112], ["Ga", 0.3333, 0.1667, 0.2112], ["Ga", 0.5, 0.5, 0.2112], ["Ga", 0.6667, 0.8333, 0.2112], ["Ga", 0.5, 0.0, 0.2112], ["Ga", 0.6667, 0.3333, 0.2112], ["Ga", 0.8333, 0.6667, 0.2112], ["Ga", 0.8333, 0.1667, 0.2112], ["N", 0.1667, 0.6667, 0.2242], ["N", 0.3333, 1.0, 0.2242], ["N", 0.1667, 0.1667, 0.2242], ["N", 0.3333, 0.5, 0.2242], ["N", 0.5, 0.8333, 0.2242], ["N", 0.5, 0.3333, 0.2242], ["N", 0.6667, 0.6667, 0.2242], ["N", 0.8333, 1.0, 0.2242], ["N", 0.6667, 0.1667, 0.2242], ["N", 0.8333, 0.5, 0.2242], ["N", 0.0, 0.8333, 0.2242], ["N", 1.0, 0.3333, 0.2242], ["H", 0.3333, 1.0, 0.2449], ["H", 0.1667, 0.1667, 0.2449], ["H", 0.3333, 0.5, 0.2449], ["H", 0.5, 0.8333, 0.2449], ["H", 0.6667, 0.6667, 0.2449], ["H", 0.6667, 0.1667, 0.2449], ["H", 0.8333, 0.5, 0.2449], ["H", 0.0, 0.8333, 0.2449], ["H", 1.0, 0.3333, 0.2449], ["O", 0.7981, 0.6328, 0.6585], ["Er", 0.1007, 0.6779, 0.8796], ["O", 0.7589, 0.236, 0.7191], ["Er", 0.2881, 0.7024, 0.6933], ["O", 0.6736, 0.6029, 0.7832], ["Er", 0.6058, 0.4714, 0.6357], ["N", 0.3648, 0.5984, 0.7201], ["O", 0.7539, 0.5647, 0.7237], ["N", 0.6234, 0.8071, 0.9573], ["O", 0.6197, 0.4692, 0.911], ["O", 0.8777, 0.8706, 0.709], ["O", 0.1589, 0.2378, 0.6586], ["Er", 0.6687, 0.0422, 0.6893], ["O", 0.2261, 0.5813, 0.966], ["O", 0.0193, 0.0315, 0.6091], ["N", 0.9524, 0.2297, 0.8182], ["Er", 0.8395, 0.695, 0.8182], ["Er", 0.6629, 0.2098, 0.628], ["O", 0.1838, 0.5118, 0.6691], ["N", 0.0651, 0.6192, 0.711], ["O", 0.5597, 0.0599, 0.9172], ["Er", 0.7261, 0.4625, 0.7629], ["N", 0.7808, 0.3038, 0.8649], ["O", 0.8861, 0.9112, 0.8083], ["O", 0.5455, 0.0536, 0.8203], ["Er", 0.4342, 0.1833, 0.8095], ["O", 0.2762, 0.1924, 0.7119], ["O", 0.84, 0.0197, 0.6672], ["Ba", 0.1523, 0.3741, 0.774], ["O", 0.1457, 0.5609, 0.8481], ["O", 0.8118, 0.8245, 0.9072], ["N", 0.5312, 0.2299, 0.7644], ["O", 0.0862, 0.8828, 0.743], ["Er", 0.4529, 0.753, 0.7552], ["Ba", 0.6231, 0.7144, 0.6914], ["Er", 0.9331, 0.7179, 0.6972], ["O", 0.2731, 0.4031, 0.9243], ["O", 0.4993, 0.5069, 0.961], ["Er", 0.0933, 0.7037, 0.7546], ["N", 0.9268, 0.5659, 0.7887], ["Ba", 0.271, 0.083, 0.6378], ["Er", 0.4064, 0.6299, 0.9385], ["O", 0.3112, 0.8907, 0.87], ["O", 0.0133, 0.0099, 0.9586], ["N", 0.0818, 0.1048, 0.8651], ["Er", 0.0331, 0.0654, 0.6922], ["Er", 0.5472, 0.8685, 0.6229], ["O", 0.231, 0.0086, 0.8205], ["Er", 0.3417, 0.993, 0.9316], ["Er", 0.6656, 0.4402, 0.8667], ["Er", 0.0265, 0.0094, 0.9138], ["O", 0.4643, 0.0461, 0.7141], ["O", 0.4668, 0.6685, 0.8969], ["Er", 0.9366, 0.4329, 0.8298], ["Er", 0.6588, 0.7728, 0.8741], ["O", 0.0593, 0.9059, 0.6657], ["N", 0.835, 0.2227, 0.9617], ["Ba", 0.2753, 0.445, 0.8701], ["O", 0.6245, 0.9098, 0.7229], ["N", 0.3028, 0.3037, 0.8034], ["N", 0.9328, 0.1537, 0.9134], ["N", 0.9959, 0.7384, 0.6027], ["Er", 0.3073, 0.0546, 0.7397], ["O", 0.5268, 0.26, 0.6527], ["O", 0.4011, 0.1742, 0.9624], ["O", 0.3223, 0.8479, 0.7598], ["O", 0.8435, 0.2879, 0.659], ["Er", 0.4821, 0.5231, 0.8068], ["O", 0.4657, 0.0136, 0.61], ["Er", 0.9618, 0.3821, 0.6986], ["Er", 0.8988, 0.8282, 0.6314], ["O", 0.112, 0.3572, 0.6073], ["Er", 0.2647, 0.0645, 0.8667], ["Ba", 0.7646, 0.3461, 0.9237], ["O", 0.4429, 0.4436, 0.6069], ["Er", 0.5703, 0.0861, 0.8659], ["N", 0.7572, 0.0885, 0.6088], ["Ba", 0.5637, 0.3168, 0.7021], ["Er", 0.6114, 0.0885, 0.7499], ["Er", 0.0873, 0.1081, 0.8202], ["Ba", 0.9948, 0.5411, 0.631], ["O", 0.5016, 0.8579, 0.6658], ["N", 0.4765, 0.2382, 0.8555], ["O", 0.0578, 0.2692, 0.7139], ["Er", 0.4145, 0.3271, 0.931], ["O", 0.6896, 0.7864, 0.6106], ["Er", 0.0732, 0.6735, 0.946], ["N", 0.8609, 0.6189, 0.9616], ["O", 0.2517, 0.8537, 0.967], ["Er", 0.9074, 0.1722, 0.8691], ["Er", 0.2947, 0.4703, 0.6336], ["Ba", 0.8212, 0.8542, 0.757], ["Er", 0.7189, 0.6671, 0.9387], ["O", 0.4517, 0.4855, 0.6656], ["O", 0.3469, 0.6706, 0.6108], ["Er", 0.739, 0.0263, 0.8147], ["O", 0.641, 0.9348, 0.7759], ["N", 0.6312, 0.6041, 0.8429], ["Er", 0.9538, 0.1701, 0.6333], ["N", 0.7034, 0.9807, 0.8598], ["N", 0.7245, 0.4033, 0.6073], ["O", 0.9101, 0.615, 0.8528], ["O", 0.3671, 0.618, 0.7905], ["Ba", 0.3137, 0.8089, 0.8195], ["Er", 0.2738, 0.3864, 0.6968], ["Er", 0.7281, 0.022, 0.9348], ["O", 0.277, 0.125, 0.9112], ["O", 0.1218, 0.8299, 0.9147], ["N", 0.0522, 0.5193, 0.9147], ["Er", 0.0576, 0.3445, 0.9373]]}, "structure_after_r2scan": {"lattice_angstrom": [[9.567, 5.524, 0.0], [-9.567, 5.524, 0.0], [0.0, 0.0, 49.194]], "sites_fractional": [["Ga", 0.9955, 0.4948, 0.563], ["Ga", 0.136, 0.8187, 0.5736], ["Ga", 0.0009, 0.0053, 0.5719], ["Ga", 0.1584, 0.3378, 0.5718], ["Ga", 0.3367, 0.6671, 0.5735], ["Ga", 0.3323, 0.167, 0.5634], ["Ga", 0.4948, 0.4939, 0.5719], ["Ga", 0.6802, 0.8278, 0.5733], ["Ga", 0.4957, 0.0053, 0.5732], ["Ga", 0.6763, 0.3448, 0.5718], ["Ga", 0.8515, 0.6722, 0.5721], ["Ga", 0.8135, 0.1489, 0.5734], ["N", 0.1678, 0.6666, 0.5591], ["N", 0.3197, 0.9902, 0.5596], ["N", 0.167, 0.1744, 0.5582], ["N", 0.3305, 0.5005, 0.5582], ["N", 0.5061, 0.8365, 0.561], ["N", 0.5017, 0.3327, 0.5571], ["N", 0.6695, 0.6575, 0.5593], ["N", 0.8332, 0.9965, 0.5573], ["N", 0.6587, 0.1683, 0.5577], ["N", 0.8368, 0.506, 0.5548], ["N", 0.9978, 0.8449, 0.5547], ["N", 0.9873, 0.3229, 0.5571], ["Ga", 0.1693, 0.6689, 0.518], ["Ga", 0.3317, 0.9962, 0.5181], ["Ga", 0.1639, 0.1668, 0.5175], ["Ga", 0.3332, 0.5004, 0.5185], ["Ga", 0.5025, 0.8343, 0.5196], ["Ga", 0.5027, 0.3355, 0.5173], ["Ga", 0.6681, 0.6661, 0.519], ["Ga", 0.8331, 0.9989, 0.5183], ["Ga", 0.6661, 0.1671, 0.5186], ["Ga", 0.832, 0.5012, 0.5162], ["Ga", 0.9994, 0.8349, 0.5169], ["Ga", 0.9976, 0.3294, 0.5173], ["N", 0.0, 0.5, 0.5045], ["N", 0.1667, 0.8333, 0.5045], ["N", 0.0, 0.0, 0.5045], ["N", 0.1667, 0.3333, 0.5045], ["N", 0.3333, 0.6667, 0.5045], ["N", 0.3333, 0.1667, 0.5045], ["N", 0.5, 0.5, 0.5045], ["N", 0.6667, 0.8333, 0.5045], ["N", 0.5, 0.0, 0.5045], ["N", 0.6667, 0.3333, 0.5045], ["N", 0.8333, 0.6667, 0.5045], ["N", 0.8333, 0.1667, 0.5045], ["Ga", 0.0, 0.5, 0.4648], ["Ga", 0.1667, 0.8333, 0.4648], ["Ga", 0.0, 0.0, 0.4648], ["Ga", 0.1667, 0.3333, 0.4648], ["Ga", 0.3333, 0.6667, 0.4648], ["Ga", 0.3333, 0.1667, 0.4648], ["Ga", 0.5, 0.5, 0.4648], ["Ga", 0.6667, 0.8333, 0.4648], ["Ga", 0.5, 0.0, 0.4648], ["Ga", 0.6667, 0.3333, 0.4648], ["Ga", 0.8333, 0.6667, 0.4648], ["Ga", 0.8333, 0.1667, 0.4648], ["N", 0.1667, 0.6667, 0.4517], ["N", 0.3333, 1.0, 0.4517], ["N", 0.1667, 0.1667, 0.4517], ["N", 0.3333, 0.5, 0.4517], ["N", 0.5, 0.8333, 0.4517], ["N", 0.5, 0.3333, 0.4517], ["N", 0.6667, 0.6667, 0.4517], ["N", 0.8333, 1.0, 0.4517], ["N", 0.6667, 0.1667, 0.4517], ["N", 0.8333, 0.5, 0.4517], ["N", 0.0, 0.8333, 0.4517], ["N", 1.0, 0.3333, 0.4517], ["Ga", 0.1667, 0.6667, 0.412], ["Ga", 0.3333, 1.0, 0.412], ["Ga", 0.1667, 0.1667, 0.412], ["Ga", 0.3333, 0.5, 0.412], ["Ga", 0.5, 0.8333, 0.412], ["Ga", 0.5, 0.3333, 0.412], ["Ga", 0.6667, 0.6667, 0.412], ["Ga", 0.8333, 1.0, 0.412], ["Ga", 0.6667, 0.1667, 0.412], ["Ga", 0.8333, 0.5, 0.412], ["Ga", 0.0, 0.8333, 0.412], ["Ga", 1.0, 0.3333, 0.412], ["N", 0.0, 0.5, 0.399], ["N", 0.1667, 0.8333, 0.399], ["N", 0.0, 0.0, 0.399], ["N", 0.1667, 0.3333, 0.399], ["N", 0.3333, 0.6667, 0.399], ["N", 0.3333, 0.1667, 0.399], ["N", 0.5, 0.5, 0.399], ["N", 0.6667, 0.8333, 0.399], ["N", 0.5, 0.0, 0.399], ["N", 0.6667, 0.3333, 0.399], ["N", 0.8333, 0.6667, 0.399], ["N", 0.8333, 0.1667, 0.399], ["Ga", 0.0, 0.5, 0.3592], ["Ga", 0.1667, 0.8333, 0.3592], ["Ga", 0.0, 0.0, 0.3592], ["Ga", 0.1667, 0.3333, 0.3592], ["Ga", 0.3333, 0.6667, 0.3592], ["Ga", 0.3333, 0.1667, 0.3592], ["Ga", 0.5, 0.5, 0.3592], ["Ga", 0.6667, 0.8333, 0.3592], ["Ga", 0.5, 0.0, 0.3592], ["Ga", 0.6667, 0.3333, 0.3592], ["Ga", 0.8333, 0.6667, 0.3592], ["Ga", 0.8333, 0.1667, 0.3592], ["N", 0.1667, 0.6667, 0.3462], ["N", 0.3333, 1.0, 0.3462], ["N", 0.1667, 0.1667, 0.3462], ["N", 0.3333, 0.5, 0.3462], ["N", 0.5, 0.8333, 0.3462], ["N", 0.5, 0.3333, 0.3462], ["N", 0.6667, 0.6667, 0.3462], ["N", 0.8333, 1.0, 0.3462], ["N", 0.6667, 0.1667, 0.3462], ["N", 0.8333, 0.5, 0.3462], ["N", 0.0, 0.8333, 0.3462], ["N", 1.0, 0.3333, 0.3462], ["H", 0.3333, 1.0, 0.3254], ["H", 0.1667, 0.1667, 0.3254], ["H", 0.3333, 0.5, 0.3254], ["H", 0.5, 0.8333, 0.3254], ["H", 0.6667, 0.6667, 0.3254], ["H", 0.6667, 0.1667, 0.3254], ["H", 0.8333, 0.5, 0.3254], ["H", 0.0, 0.8333, 0.3254], ["H", 1.0, 0.3333, 0.3254], ["Ga", 0.0, 0.4969, 0.0043], ["Ga", 0.1766, 0.843, 0.0002], ["Ga", 0.0003, 0.0006, 0.9941], ["Ga", 0.1732, 0.3349, 0.0061], ["Ga", 0.3177, 0.659, 0.999], ["Ga", 0.3448, 0.1703, 0.9969], ["Ga", 0.509, 0.5068, 0.9978], ["Ga", 0.6637, 0.8297, 0.9939], ["Ga", 0.4953, 0.9946, 0.0052], ["Ga", 0.6702, 0.3308, 0.0035], ["Ga", 0.8422, 0.6644, 0.9962], ["Ga", 0.8347, 0.1674, 0.9961], ["N", 0.1613, 0.6682, 0.0144], ["N", 0.3374, 0.008, 0.0146], ["N", 0.1736, 0.1665, 0.011], ["N", 0.3402, 0.5032, 0.013], ["N", 0.4921, 0.8251, 0.0118], ["N", 0.5055, 0.3385, 0.0121], ["N", 0.6749, 0.6698, 0.0113], ["N", 0.8327, 0.9994, 0.0104], ["N", 0.6648, 0.1618, 0.0134], ["N", 0.8341, 0.4958, 0.0143], ["N", 0.0051, 0.8375, 0.0111], ["N", 0.0042, 0.3323, 0.0137], ["Ga", 0.1668, 0.6681, 0.0535], ["Ga", 0.3329, 0.0012, 0.0536], ["Ga", 0.1666, 0.1632, 0.052], ["Ga", 0.3364, 0.502, 0.053], ["Ga", 0.5004, 0.8309, 0.0522], ["Ga", 0.4996, 0.3343, 0.0523], ["Ga", 0.6688, 0.6682, 0.0509], ["Ga", 0.8331, 0.9988, 0.0503], ["Ga", 0.6675, 0.1663, 0.0534], ["Ga", 0.8331, 0.5013, 0.0537], ["Ga", 0.9997, 0.8341, 0.051], ["Ga", 0.9989, 0.332, 0.0537], ["N", 0.0, 0.5, 0.0658], ["N", 0.1667, 0.8333, 0.0658], ["N", 0.0, 0.0, 0.0658], ["N", 0.1667, 0.3333, 0.0658], ["N", 0.3333, 0.6667, 0.0658], ["N", 0.3333, 0.1667, 0.0658], ["N", 0.5, 0.5, 0.0658], ["N", 0.6667, 0.8333, 0.0658], ["N", 0.5, 0.0, 0.0658], ["N", 0.6667, 0.3333, 0.0658], ["N", 0.8333, 0.6667, 0.0658], ["N", 0.8333, 0.1667, 0.0658], ["Ga", 0.0, 0.5, 0.1056], ["Ga", 0.1667, 0.8333, 0.1056], ["Ga", 0.0, 0.0, 0.1056], ["Ga", 0.1667, 0.3333, 0.1056], ["Ga", 0.3333, 0.6667, 0.1056], ["Ga", 0.3333, 0.1667, 0.1056], ["Ga", 0.5, 0.5, 0.1056], ["Ga", 0.6667, 0.8333, 0.1056], ["Ga", 0.5, 0.0, 0.1056], ["Ga", 0.6667, 0.3333, 0.1056], ["Ga", 0.8333, 0.6667, 0.1056], ["Ga", 0.8333, 0.1667, 0.1056], ["N", 0.1667, 0.6667, 0.1186], ["N", 0.3333, 1.0, 0.1186], ["N", 0.1667, 0.1667, 0.1186], ["N", 0.3333, 0.5, 0.1186], ["N", 0.5, 0.8333, 0.1186], ["N", 0.5, 0.3333, 0.1186], ["N", 0.6667, 0.6667, 0.1186], ["N", 0.8333, 1.0, 0.1186], ["N", 0.6667, 0.1667, 0.1186], ["N", 0.8333, 0.5, 0.1186], ["N", 0.0, 0.8333, 0.1186], ["N", 1.0, 0.3333, 0.1186], ["Ga", 0.1667, 0.6667, 0.1584], ["Ga", 0.3333, 1.0, 0.1584], ["Ga", 0.1667, 0.1667, 0.1584], ["Ga", 0.3333, 0.5, 0.1584], ["Ga", 0.5, 0.8333, 0.1584], ["Ga", 0.5, 0.3333, 0.1584], ["Ga", 0.6667, 0.6667, 0.1584], ["Ga", 0.8333, 1.0, 0.1584], ["Ga", 0.6667, 0.1667, 0.1584], ["Ga", 0.8333, 0.5, 0.1584], ["Ga", 0.0, 0.8333, 0.1584], ["Ga", 1.0, 0.3333, 0.1584], ["N", 0.0, 0.5, 0.1714], ["N", 0.1667, 0.8333, 0.1714], ["N", 0.0, 0.0, 0.1714], ["N", 0.1667, 0.3333, 0.1714], ["N", 0.3333, 0.6667, 0.1714], ["N", 0.3333, 0.1667, 0.1714], ["N", 0.5, 0.5, 0.1714], ["N", 0.6667, 0.8333, 0.1714], ["N", 0.5, 0.0, 0.1714], ["N", 0.6667, 0.3333, 0.1714], ["N", 0.8333, 0.6667, 0.1714], ["N", 0.8333, 0.1667, 0.1714], ["Ga", 0.0, 0.5, 0.2112], ["Ga", 0.1667, 0.8333, 0.2112], ["Ga", 0.0, 0.0, 0.2112], ["Ga", 0.1667, 0.3333, 0.2112], ["Ga", 0.3333, 0.6667, 0.2112], ["Ga", 0.3333, 0.1667, 0.2112], ["Ga", 0.5, 0.5, 0.2112], ["Ga", 0.6667, 0.8333, 0.2112], ["Ga", 0.5, 0.0, 0.2112], ["Ga", 0.6667, 0.3333, 0.2112], ["Ga", 0.8333, 0.6667, 0.2112], ["Ga", 0.8333, 0.1667, 0.2112], ["N", 0.1667, 0.6667, 0.2242], ["N", 0.3333, 1.0, 0.2242], ["N", 0.1667, 0.1667, 0.2242], ["N", 0.3333, 0.5, 0.2242], ["N", 0.5, 0.8333, 0.2242], ["N", 0.5, 0.3333, 0.2242], ["N", 0.6667, 0.6667, 0.2242], ["N", 0.8333, 1.0, 0.2242], ["N", 0.6667, 0.1667, 0.2242], ["N", 0.8333, 0.5, 0.2242], ["N", 0.0, 0.8333, 0.2242], ["N", 1.0, 0.3333, 0.2242], ["H", 0.3333, 1.0, 0.2449], ["H", 0.1667, 0.1667, 0.2449], ["H", 0.3333, 0.5, 0.2449], ["H", 0.5, 0.8333, 0.2449], ["H", 0.6667, 0.6667, 0.2449], ["H", 0.6667, 0.1667, 0.2449], ["H", 0.8333, 0.5, 0.2449], ["H", 0.0, 0.8333, 0.2449], ["H", 1.0, 0.3333, 0.2449], ["O", 0.7997, 0.6332, 0.6591], ["Er", 0.0993, 0.6794, 0.8791], ["O", 0.7648, 0.2274, 0.7167], ["Er", 0.2889, 0.6867, 0.6944], ["O", 0.6761, 0.6056, 0.7844], ["Er", 0.6116, 0.4672, 0.637], ["N", 0.367, 0.5888, 0.7213], ["O", 0.7694, 0.5747, 0.7259], ["N", 0.6257, 0.8084, 0.9566], ["O", 0.6183, 0.4682, 0.91], ["O", 0.8769, 0.872, 0.7091], ["O", 0.1631, 0.2378, 0.6581], ["Er", 0.6605, 0.0277, 0.6905], ["O", 0.2269, 0.5806, 0.9661], ["O", 0.0183, 0.027, 0.6096], ["N", 0.9494, 0.2295, 0.8189], ["Er", 0.8401, 0.6982, 0.8189], ["Er", 0.6773, 0.2135, 0.6293], ["O", 0.1978, 0.506, 0.6697], ["N", 0.0649, 0.6078, 0.7089], ["O", 0.5579, 0.0599, 0.9175], ["Er", 0.7285, 0.4691, 0.7644], ["N", 0.7802, 0.3063, 0.8645], ["O", 0.8904, 0.9126, 0.8091], ["O", 0.5464, 0.0589, 0.8204], ["Er", 0.432, 0.1936, 0.8093], ["O", 0.2801, 0.1789, 0.7088], ["O", 0.8434, 0.0284, 0.6678], ["Ba", 0.1616, 0.3872, 0.7757], ["O", 0.1433, 0.5607, 0.8486], ["O", 0.8162, 0.8299, 0.9069], ["N", 0.5364, 0.2306, 0.7631], ["O", 0.091, 0.8686, 0.7362], ["Er", 0.4556, 0.7563, 0.7552], ["Ba", 0.6239, 0.7036, 0.6929], ["Er", 0.9436, 0.726, 0.6986], ["O", 0.2714, 0.4007, 0.9253], ["O", 0.5007, 0.5065, 0.9601], ["Er", 0.0892, 0.6918, 0.7519], ["N", 0.9294, 0.5673, 0.7882], ["Ba", 0.2824, 0.0933, 0.6434], ["Er", 0.4064, 0.6244, 0.9387], ["O", 0.2997, 0.8911, 0.8691], ["O", 0.02, 0.0206, 0.958], ["N", 0.0827, 0.1099, 0.8654], ["Er", 0.0286, 0.062, 0.6919], ["Er", 0.5493, 0.8663, 0.6241], ["O", 0.2341, 0.0224, 0.8203], ["Er", 0.3394, 0.9929, 0.9304], ["Er", 0.6635, 0.442, 0.866], ["Er", 0.0261, 0.0189, 0.9123], ["O", 0.4755, 0.0443, 0.7133], ["O", 0.4833, 0.6674, 0.899], ["Er", 0.9369, 0.4355, 0.8304], ["Er", 0.6651, 0.7792, 0.8741], ["O", 0.0554, 0.9037, 0.6655], ["N", 0.8353, 0.2224, 0.961], ["Ba", 0.2772, 0.444, 0.8688], ["O", 0.6234, 0.9012, 0.7235], ["N", 0.309, 0.3173, 0.8054], ["N", 0.9297, 0.1562, 0.9123], ["N", 0.9912, 0.7325, 0.6026], ["Er", 0.3117, 0.0418, 0.7366], ["O", 0.5449, 0.2624, 0.6541], ["O", 0.4003, 0.1763, 0.9614], ["O", 0.3134, 0.8341, 0.7569], ["O", 0.8678, 0.3022, 0.6564], ["Er", 0.4892, 0.5353, 0.8078], ["O", 0.4761, 0.0136, 0.6109], ["Er", 0.9653, 0.372, 0.6975], ["Er", 0.9016, 0.8259, 0.6318], ["O", 0.1199, 0.3552, 0.6078], ["Er", 0.2668, 0.0707, 0.866], ["Ba", 0.7673, 0.3468, 0.9214], ["O", 0.4522, 0.4439, 0.6079], ["Er", 0.5746, 0.0958, 0.8642], ["N", 0.7634, 0.0895, 0.6091], ["Ba", 0.5757, 0.322, 0.7038], ["Er", 0.6222, 0.0965, 0.7494], ["Er", 0.0847, 0.1118, 0.821], ["Ba", 0.0078, 0.5525, 0.6347], ["O", 0.5017, 0.8468, 0.6664], ["N", 0.4773, 0.2431, 0.8551], ["O", 0.0624, 0.2617, 0.7127], ["Er", 0.4139, 0.326, 0.9297], ["O", 0.6936, 0.7897, 0.6109], ["Er", 0.0753, 0.6757, 0.9452], ["N", 0.8601, 0.6225, 0.9602], ["O", 0.2553, 0.8558, 0.9664], ["Er", 0.9035, 0.1717, 0.8682], ["Er", 0.2994, 0.4635, 0.6346], ["Ba", 0.8219, 0.8574, 0.7578], ["Er", 0.7158, 0.6664, 0.9365], ["O", 0.4536, 0.4708, 0.666], ["O", 0.3552, 0.6689, 0.6114], ["Er", 0.7355, 0.0306, 0.8148], ["O", 0.6406, 0.9421, 0.7757], ["N", 0.6376, 0.6119, 0.8436], ["Er", 0.9586, 0.1705, 0.6337], ["N", 0.7024, 0.983, 0.8595], ["N", 0.7276, 0.3997, 0.6078], ["O", 0.9126, 0.6164, 0.8525], ["O", 0.3803, 0.6326, 0.7915], ["Ba", 0.3099, 0.8172, 0.8186], ["Er", 0.276, 0.3774, 0.6971], ["Er", 0.7267, 0.0244, 0.9334], ["O", 0.277, 0.1252, 0.9105], ["O", 0.1267, 0.8273, 0.915], ["N", 0.0522, 0.5218, 0.9149], ["Er", 0.0561, 0.3452, 0.9356]]}, "definitions": "The barrier for holes is the channel's valence edge less the insulator's, and that for electrons is the insulator's conduction edge less the channel's. By our own rule, the glass's valence edge passes over one filled level for every 20 anions, which in oxides usually puts it 0.2 to 0.7 eV under the highest, and with nitrogen can put it further. Its conduction edge passes over up to as many empty levels that are spread over fewer than ten atoms.", "run_times": ["r²SCAN and HSE06 on the channel's crystal in our DFT code (4 atoms): 11 s on 16 vCPUs (Intel Xeon).", "melt, quench and vibrations of the glass with PET-MAD, 6 runs (100 atoms): 1,430 to 2,429 s each on 4 vCPUs (AMD EPYC).", "r²SCAN relaxation of the glass in our DFT code, 6 runs (100 atoms): 231 to 863 s each on 16 vCPUs (Intel Xeon).", "levels of the glass in our DFT code, once with HSE06 and twice with dielectric-dependent PBE0, 6 runs (100 atoms): 412 to 909 s each on 16 vCPUs (Intel Xeon).", "melt and quench of the insulator on the channel with PET-MAD, 10 runs (278 atoms): 721 to 1,579 s each on 16 vCPUs (AMD EPYC, Intel Xeon).", "r²SCAN relaxation of the stack in our DFT code, 10 runs (368 atoms): 763 to 2,109 s each on 16 vCPUs (Intel Xeon)."]}